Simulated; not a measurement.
{"formula": "AgAlO2", "space_group": "R-3m", "property": "point defect", "of": {"defect": "interstitial Al"}, "method": {"name": "HSE06 supercell at one k-point, with the atoms held where r²SCAN left them after a search in PBEsol, and corrected for its size", "program": "VASP 6.6.1, with our DFT code for the band gap and the permittivities, and pydefect 0.10.1 for the correction", "known_error": "This sort of defect wasn't checked systematically, but donors' levels deeper than 0.1 eV were 0.3 eV from measured ones on average, and anion vacancies' 0.5 eV."}, "notes": ["Charges from +3 to +1 were calculated, in a supercell of 72 atoms whose images lie 9.5 Å apart. There, at one mean-value k-point, away from Γ, VASP relaxed six defect structures with PBEsol, and then, with r²SCAN, the best at each charge that the defect held. A relaxation stops, often at its first step in the second functional, once it is predicted to gain under 4 meV more in the first or 8 meV in the second, and that gain is counted. One that runs out of steps may have up to 50 meV left. The size correction (after Kumagai and Oba) uses a static permittivity of 8.1 to 11.0 by axis.", "Each charge's spin was chosen in PBEsol, at a k-point that splits degenerate levels, so a higher one may be the true one. Only its likeliest places were calculated, so a lower one may have been missed. Only the nearest neighbours are listed, so longer bonds may be left out.", "The remaining notes are on the crystal's structure and ground state.", "r²SCAN puts Cu's and Ag's filled d levels too high, so such a compound's gap is typically 0.8 to 1.5 eV too narrow, and can close."], "caution": "Some of these results are doubtful; see the notes after them.", "values": {"host_band_gap_eV": 2.8, "stable_charges": [3, 2, 1, 0], "further_charges_may_be_stable": true, "transition_levels": [{"charges": "+3/+2", "above_valence_band_eV": 0.45, "below_conduction_band_eV": 2.35}, {"charges": "+2/+1", "above_valence_band_eV": 0.88, "below_conduction_band_eV": 1.93}, {"charges": "+1/0", "above_valence_band_eV": null, "below_conduction_band_eV": null}]}, "structure": {"cell": {"a": 2.88, "c": 18.39}, "sites": [["Ag", "3a", 0, 0, 0], ["Al", "3b", 0, 0, 0.5], ["O", "6c", 0, 0, 0.1148]], "relaxed_in": "r²SCAN", "starting_structure": "a calculated one from the Materials Cloud three-dimensional crystals database, as copied in the data set Massive Atomic Diversity"}, "ground_state": {"method": "r²SCAN", "program": "our DFT code", "energy_above_hull_meV_per_atom": 0, "magnetic_order": "none"}, "notes_on_the_results": {"notes": ["VASP then ran HSE06 on three of the defect's structures and on the perfect cell, with the atoms held. Those are the states that were stable in r²SCAN or might become so, and the hybrid hasn't tested any other charge. The valence-band top is the perfect cell's highest level, moved by r²SCAN's step from its k-point to the true top, and the gap of 2.8 eV is HSE06's by our DFT code.", "As the Fermi level rises through the gap, the defect's charge goes from +3 to +2, then +1, then 0. (+3/+2) lies 0.45 eV above the valence-band top and 2.35 eV below the conduction-band bottom. (+2/+1) lies 0.88 eV above the valence-band top and 1.93 eV below the conduction-band bottom. (+1/0) isn't settled: at a charge of 0, its electron might trap itself in so polar a crystal, and no distortion that would trap it was calculated. It isn't known whether the defect can turn negative.", "Counting from the valence-band top, the study from r²SCAN's energies, in the same gap, has (+3/+2) at 0.65 eV; (+2/+1) at 1.15 eV; (+1/0) not settled.", "At a charge of +3, it has 3 O at 1.76 Å. At a charge of +2, with one unpaired electron and 75% of the atoms' spin on three Ag, one Al and four O, it has 3 O at 1.78 Å. At a charge of +1, it has 3 O at 1.79 Å.", "HSE06 often makes so wide a gap too narrow, by a few tenths of an eV or, in the widest, by over 2 eV, so levels may lie further from one edge or both than is given, and one just inside the true gap may be missed."]}, "run_times": {"this_property": ["Our DFT code, r²SCAN single point (4 atoms, 256 k-points): 3 s on 4 vCPUs (AMD EPYC).", "Our DFT code, HSE06 single point with band energies (4 atoms, 256 k-points, bands at 2 k-points): 15 s on 16 vCPUs (AMD EPYC).", "Our DFT code, r²SCAN single point with band energies (4 atoms, 400 k-points, bands at 4 k-points): 5 s on 4 vCPUs (AMD EPYC).", "Our DFT code, r²SCAN DFPT Γ-point phonons, permittivity and Born charges with their ground state (4 atoms, 256 k-points, 256-point k-mesh for the density and further k-points of its own for the field's response): 12 s on 4 vCPUs (AMD EPYC).", "pydefect, finite-size charge corrections, 12 runs: 2 to 3 s each on 4 vCPUs, summing to 29 s.", "Its runs, timed or not, include those on the perfect crystal, and the semilocal search for the defect's structures."]}}